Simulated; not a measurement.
{"formula": "CaWO4", "space_group": "Cmc2_1", "property": "orbital make-up of the electronic states", "method": {"name": "r²SCAN, with Löwdin's projections of the states", "program": "our DFT code", "known_error": "In our tests on 61 crystals, our DFT code and VASP agreed within 0.05 eV on a centre and 1 point on a share nine times in ten, but another choice of orbitals often changes a share by 10 to 60% of itself, and typically moves a centre by 0.1 eV, or by 0.3 for an early metal's d and 0.7 for a metal's p."}, "notes": ["Our DFT code projects the states on free atoms' orbitals, made orthogonal by Löwdin's method, and our own script averages over energy, so counts and shares are approximate.", "A shell's centre is the mean energy of the middle 80% of its filled states, over all its element's atoms, and its marks are the means around their 10% and 90% points. Its count includes its share of the bonds, so a formally empty shell has one too.", "What a shell has below the lowest energy that is counted, as in the 2s bands of N, O and F, is left out, so its count can be short.", "Energies are from the valence-band top, and states are counted down to −12 eV. A shell may have gaps between its marks, so its centre is a mean and needn't be a level. Weight in a distant band can pull a mark far out, and the centre too.", "The shares of the highest filled and the lowest empty state are means over any states that are degenerate with them. Those within 0.3 eV can differ, since a flatter band nearby can outweigh that state.", "The rest of the states lies in shells that aren't named, such as most elements' outer s, or in no orbital, as between the atoms. Most metals' empty p shells aren't projected on, so their neighbours' counts and shares take in part of that weight.", "The empty d shell of Ca is projected on for the shares, and not for the counts.", "The d shell of Ca is wide enough to take in part of the neighbours' states, so its weight in the filled states can be too high.", "These states are calculated without spin–orbit coupling, which would split W 5d.", "The remaining notes are on the crystal's structure and ground state.", "The gap in r²SCAN is typically 20 to 30% too narrow, by our tests."], "caution": "The crystal's structure or ground state is in some doubt; see the notes after the results.", "structure": {"cell": {"a": 3.822, "b": 14.762, "c": 5.465}, "sites": [["Ca", "4a", 0, 0.1806, 0], ["W", "4a", 0, 0.4105, 0.0505], ["O", "4a", 0, 0.0865, 0.5879], ["O", "4a", 0, 0.3059, 0.2566], ["O", "4a", 0, 0.3418, 0.7792], ["O", "4a", 0, 0.4785, 0.389]], "relaxed_in": "r²SCAN", "starting_structure": "a calculated one from the Alexandria database"}, "values": {"filled_shells": {"W 5d": {"electrons_per_atom": 3.0, "centre_eV": -4.3, "lower_mark_eV": -5.7, "upper_mark_eV": -2.6}, "O 2p": {"electrons_per_atom": 5.0, "centre_eV": -2.31, "lower_mark_eV": -5.0, "upper_mark_eV": -0.5}}, "shares_within_0.3_eV_of_the_valence_band_top_percent": {"O 2p": 97, "Ca 3d": 1, "the rest": 1}, "shares_within_0.3_eV_of_the_conduction_band_bottom_percent": {"W 5d": 71, "O 2p": 24, "Ca 3d": 3, "the rest": 2}, "shares_of_the_highest_filled_state_percent": {"O 2p": 98, "Ca 3d": 1, "the rest": 1}, "shares_of_the_lowest_empty_state_percent": {"W 5d": 73, "O 2p": 21, "Ca 3d": 5, "the rest": 1}}, "ground_state": {"method": "r²SCAN", "program": "our DFT code", "energy_above_hull_meV_per_atom": 102, "magnetic_order": "none"}, "notes_on_the_results": {"notes": ["The remaining notes are on the crystal's structure and ground state.", "The crystal lies 102 meV per atom above another structure of this formula, a measured one (COD 9009627) in space group I4_1/a."]}, "run_times": {"this_property": ["Our DFT code, r²SCAN single point with density of states, 2 runs (12 atoms, 245 k-points, 2,250-point k-mesh for the density of states): 36 to 40 s each on 16 vCPUs (AMD EPYC).", "Of these, the runs added for the analysis of the shells (methods run: r²SCAN) used 9.6 vCPU-minutes.", "Of these, the runs added for the analysis of the band edges (methods run: r²SCAN) used 11 vCPU-minutes.", "A calculation may also rest on runs that weren't added for it."]}}